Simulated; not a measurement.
{"formula": "Mg2SnBi", "space_group": "P4/mmm", "property": "Bader charges", "method": {"name": "r²SCAN+rVV10, with Bader's analysis of the density", "program": "our DFT code", "known_error": "In our tests on over 100 crystals, our DFT code's and VASP's mean charges of an element differed by 0.01 e in the median, and by about 0.3 e at most, in perchlorates, where our DFT code's match a calculation with all the electrons."}, "notes": ["A Bader charge is not an oxidation state: in a salt it's usually smaller, and in an alloy it also counts how the atoms share the space.", "Our own script averages the atoms' charges, and gives any maximum of the density on a bond between two like atoms of a non-metal or metalloid to those atoms.", "Electrons between the atoms, as in an electride, count as an atom's unless the density has a maximum there.", "The values leave out spin–orbit coupling."], "structure": {"cell": {"a": 4.868, "c": 4.175}, "sites": [["Mg", "2e", 0, 0.5, 0.5], ["Sn", "1a", 0, 0, 0], ["Bi", "1c", 0.5, 0.5, 0]], "relaxed_in": "r²SCAN+rVV10", "starting_structure": "a calculated one from the Alexandria database"}, "values": {"mean_charges_e": {"Mg": 1.45, "Sn": -1.41, "Bi": -1.48}, "mean_basin_volumes_Å3": {"Mg": 8.4, "Sn": 40.0, "Bi": 42.1}}, "ground_state": {"method": "r²SCAN+rVV10", "program": "our DFT code", "energy_above_hull_meV_per_atom": 161, "magnetic_order": "none"}, "run_times": {"this_property": ["Our DFT code, r²SCAN+rVV10 single point with Bader charges (4 atoms, 2,178 k-points): 17 s on 4 vCPUs (AMD EPYC)."]}}